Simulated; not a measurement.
{"title": "In(CH₃)₃(g) → In(CH₃)₂* + CH₃*, at two bonded surface atoms (bare In and bare N) on InN(11-20)", "sort": "dissociative adsorption", "process": "epitaxy on InN from the vapour, or its doping, pretreatment or contamination", "equation": "In(CH₃)₃(g) → In(CH₃)₂* + CH₃*", "surface": "InN(11-20): the unreconstructed a-plane. It is clean. The site is two bonded surface atoms (In and N), which are bare. In the equation, * marks a group on the surface.", "molecules": ["trimethylindium"], "series": [{"series": "dissociative adsorption, as the crystal changes (reaction: In(CH₃)₃(g) → In(CH₃)₂* + CH₃*; face: (11-20); cover of the other sites: none; site: two bonded surface atoms)", "what_changes": "the crystal", "here": "InN, at two bonded surface atoms (bare In and bare N)"}, {"series": "dissociative adsorption, as the face changes (reaction: In(CH₃)₃(g) → In(CH₃)₂* + CH₃*; crystal: InN; cover of the other sites: none)", "what_changes": "the face", "here": "(11-20), at two bonded surface atoms (bare In and bare N)"}, {"series": "dissociative adsorption, as the reaction changes (crystal: InN; face: (11-20); cover of the other sites: none; at two bonded surface atoms (bare In and bare N))", "what_changes": "the reaction", "here": "In(CH₃)₃(g) → In(CH₃)₂* + CH₃*"}], "method": {"slab": "The slab has 5 atomic layers, and was built at the bulk's r²SCAN+rVV10 lattice constants. Its lowest layer is held, as is the underside's ending of H. The top's reconstruction and cover were chosen, and weren't tested against others. For this record DFT relaxed all but the 32 held atoms of the slab's 96 (In₄₀N₄₀H₁₆), in a periodic cell of 12.25 by 11.41 Å at 90° (1.40 nm²) that is 27.5 Å high.", "dft": "Plane-wave PAW DFT in our DFT code, with a cutoff of 510 eV (around which the plane waves fade out), a 2×2 mesh of k-points shifted from Γ by 0.5 and 0.5 of a step, Gaussian smearing of 0.02 eV and a dipole correction. Each gas is one molecule in a box, at the same cutoff. Structures were converged on r²SCAN+rVV10's own forces, to 0.03 eV/Å unless a doubt says otherwise, by our optimiser, in which a learned potential only chooses the next point. Each energy is then a single point with a search for lower electronic states, magnetic ones included. The values in HSE06-D3(BJ), rev-vdW-DF2, RPBE and ωB97M-V are such single points on r²SCAN+rVV10's structures, and not those methods' own minima or saddles. RPBE has no dispersion term, so can put a state that dispersion binds, as it does a large adsorbed molecule, far too high.", "search": "Paths were searched with the potential PET-MAD (PET-MAD-S 1.6, learned from r²SCAN without spin), with D3(BJ) added. From 2 choices of reacting atoms it relaxed 108 poses with the bonds half made, tried to climb from 16 of them to saddles, and drove the bonds from 10 other starts, and found 7 paths, repeats included. The choices were of these sorts: In(CH₃)₂ goes to the In atom and CH₃ to the N atom; In(CH₃)₂ goes to the N atom and CH₃ to the In atom. One of the lowest paths was then tried in DFT. A lower path, or another reaction altogether, may exist. Any barrier between the gas and the path's start wasn't searched for in DFT.", "zero_point_terms": "They are harmonic, from the vibrations of 19 atoms at and around the reacting bonds, with all the others held. Each is for r²SCAN+rVV10's own states, and needn't suit a method whose value is between others."}, "known_errors": ["This sort of step missed our check against measurements. Against 3 measured activation energies of hydrides' and HCl's sticking on Si(001) and Ge(001), with zero-point terms added and the lowest of our mechanisms for each, r²SCAN+rVV10 was off by 0.33 eV on average (98% of their mean size), and too low in each. On the same structures the error was 0.26 eV (77%) in HSE06-D3(BJ), 0.21 eV (62%) in rev-vdW-DF2, 0.19 eV (57%) in RPBE. An apparent activation energy of sticking is only a rough measure of the saddle's energy from the gas.", "In 94 random steps of this kind, a second search with two to four times the tries found a path more than 0.1 eV lower, or one with no barrier, in 6, where barriers averaged 1.0 eV. Six slower ones hadn't ended, and neither search can find a mechanism that wasn't among its routes.", "On our structures, mostly of non-metals, VASP's single points repeated 133 of r²SCAN+rVV10's barriers to 0.008 eV on average (1% of their mean size), and 159 reaction energies to 0.012 eV (1%). A finer k-mesh moved such values by under 0.01 eV on average (under 1%), and by 0.17 eV at most.", "Energies are electronic ones, extrapolated to no smearing, with no zero-point, thermal or entropy terms and no spin–orbit coupling. They hold for this slab and coverage, and the slab's size wasn't varied for this case."], "doubts": ["Some of these results are doubtful; see the notes after them."], "reacting_bonds": {"site_and_mechanism": "In(CH₃)₂ goes to the N atom and CH₃ to the In atom", "bonds_to_form": ["In97–N7", "C98–In10"], "bonds_to_break": ["In97–C98"]}, "outcome": "No barrier was found along this path. DFT followed it downhill to the reacted state. It starts 0.45 eV below the reactants apart, with the gas's nearest atom 3.3 Å from one of the surface's.", "values": [{"quantity": "barrier from the path's start to its end", "definition": "No saddle was found, in r²SCAN+rVV10. The other methods didn't test that.", "eV": {"r²SCAN+rVV10": 0.0}}, {"quantity": "reaction energy", "definition": "The energy of the path's end less that of the reactants apart. It's negative where the step releases energy. The product is the minimum in which this path ends, and may not be the lowest.", "eV": {"r²SCAN+rVV10": -2.19, "HSE06-D3(BJ)": -2.33, "rev-vdW-DF2": -1.85, "RPBE": -0.74, "ωB97M-V": -2.26}, "agreement": "The slab's 4 methods with dispersion agree on the sign, and span 0.48 eV, or 22% of r²SCAN+rVV10's value. RPBE, without dispersion, has the same sign as r²SCAN+rVV10.", "zero_point_term_to_add_eV": {"r²SCAN+rVV10": 0.05}}, {"quantity": "reaction energy to the lowest product found", "definition": "The same equation's energy, to the lowest product of a separate search over sites and conformers, which a learned potential proposed and DFT relaxed. No path to that product was calculated. This case's series take this value. Its route or site, before it relaxed: In(CH₃)₂ goes to the In atom and CH₃ to the N atom. In it N7 is bonded to C98, In5, In25 and In10; In10 is bonded to N12, N24, N7 and In97; In97 is bonded to C106, C102, N8 and In10; C98 is bonded to H101, H100, H99 and N7.", "eV": {"r²SCAN+rVV10": -2.84, "HSE06-D3(BJ)": -2.99, "rev-vdW-DF2": -2.5, "RPBE": -1.15}, "agreement": "The slab's 3 methods with dispersion agree on the sign, and span 0.49 eV, or 17% of r²SCAN+rVV10's value. RPBE, without dispersion, has the same sign as r²SCAN+rVV10."}], "states": {"about": "All of these are r²SCAN+rVV10's, unless a key names another method. An atom's number is its place in the cell, and a bonded neighbour is any atom within about 1.3 times the sum of the covalent radii, which at a saddle can be a mere contact. Energies count from the surface before the step, with any arriving gas far away. A slab's gap and edges are those of the whole thin slab at its k-points, surface states and underside included, so they aren't the material's own. Those points omit Γ, so they can overstate even the slab's gap, and serve only to compare states. Where a molecule has no bound empty level, its LUMO is a state of its box. The dipole is the whole cell's, and is positive where its positive end is on top.", "in_order": [{"state": "the surface before the step", "is": "a minimum", "bonded_neighbours_Å": {"N7": "In5 2.06, In10 2.08, In25 2.14", "In10": "N12 2.06, N7 2.08, N24 2.14"}, "bader_charges_e": {"N7": -1.43, "In10": 1.43}, "gap_eV": {"r²SCAN+rVV10": 1.49, "HSE06-D3(BJ)": 2.12}, "band_edges_from_the_vacuum_eV": {"r²SCAN+rVV10": {"highest_filled": -5.57, "lowest_empty": -4.07}, "HSE06-D3(BJ)": {"highest_filled": -5.9, "lowest_empty": -3.78}}, "dipole_e_Å": 0.39}, {"state": "the arriving gas", "is": "a molecule of InC₃H₉", "lengths_Å": {"In97–C98": 2.17}, "bonded_neighbours_Å": {"In97": "C106 2.17, C102 2.17, C98 2.17", "C98": "H100 1.09, H101 1.09, H99 1.09, In97 2.17"}, "bader_charges_e": {"In97": 1.23, "C98": -0.38}, "homo_lumo_gap_eV": {"r²SCAN+rVV10": 4.76, "HSE06-D3(BJ)": 5.4}}, {"state": "the path's start", "is": "no minimum, but the point from which DFT's free relaxation began, as the potential's search placed it", "energy_eV": -0.45, "lengths_Å": {"In97–N7": 3.7, "C98–In10": 3.86, "In97–C98": 2.18}}, {"state": "the path's end", "is": "a minimum", "energy_eV": -2.19, "lengths_Å": {"In97–N7": 2.12, "C98–In10": 2.17, "In97–C98": 3.91}, "bonded_neighbours_Å": {"N7": "In5 2.10, In97 2.12, In25 2.16, In10 2.28", "In10": "N12 2.11, N24 2.21, N7 2.28, C98 2.17", "In97": "N7 2.12, C102 2.16, C106 2.16", "C98": "H99 1.09, H100 1.09, H101 1.09, In10 2.17"}, "bader_charges_e": {"N7": -1.54, "In10": 1.46, "In97": 1.28, "C98": -0.39, "sum over the atoms from the gas": 0.16}, "gap_eV": {"r²SCAN+rVV10": 1.26, "HSE06-D3(BJ)": 1.9}, "dipole_e_Å": 0.67}]}, "structures": {"about": "Positions in Å of the reacting groups and the atoms that hold them, with the vacuum along +z. The slab is periodic in its plane, so two bonded atoms may be printed a cell apart. The minima and saddles are r²SCAN+rVV10's.", "the path's start": "In5 5.28 3.02 14.37; N7 5.08 5.07 14.64; In10 7.00 5.87 14.38; N12 7.19 7.91 14.56; N24 8.16 5.05 12.78; In25 4.08 5.74 12.84; In97 5.34 5.63 18.28; C98 7.49 5.96 18.21; H99 7.81 6.14 19.25; H100 8.05 5.09 17.86; H101 7.77 6.83 17.62; C102 4.63 3.69 18.92; H103 4.72 3.65 20.01; H104 3.58 3.52 18.67; H105 5.23 2.88 18.52; C106 4.05 7.38 18.29; H107 3.68 7.61 17.29; H108 3.18 7.21 18.93; H109 4.59 8.25 18.66", "the path's end": "In5 5.32 2.98 14.29; N7 5.10 5.06 14.53; In10 7.25 5.79 14.71; N12 7.16 7.89 14.51; N24 8.12 5.06 12.81; In25 4.10 5.77 12.75; In97 4.08 5.49 16.33; C98 7.95 4.97 16.59; H99 7.72 3.90 16.63; H100 9.03 5.09 16.63; H101 7.50 5.49 17.43; C102 3.33 3.64 17.16; H103 2.80 3.78 18.10; H104 2.65 3.18 16.43; H105 4.18 2.97 17.33; C106 4.02 7.58 16.85; H107 3.37 8.10 16.13; H108 3.57 7.73 17.84; H109 5.03 8.00 16.87"}, "notes_on_the_results": {"doubts": ["Off the path, the search met a minimum at -2.31 eV in r²SCAN+rVV10, in which bonds have already changed (In5–C106 formed, and In97–C106 parted). So there may be an easier way, and no value counts from it."]}, "run_times": ["relaxations with the learned potential PET-MAD and D3(BJ) (96 atoms): 22 s on 8 vCPUs (Intel Xeon).", "search for the step's paths with the learned potential PET-MAD and D3(BJ) (109 atoms): 2,017 s on 16 vCPUs (Intel Xeon).", "r²SCAN+rVV10 relaxation in our DFT code, with the learned potential PET-MAD choosing the steps, 5 runs (96 to 109 atoms): 111 to 172 s each on 16 vCPUs (AMD EPYC, Intel Xeon).", "r²SCAN+rVV10 single point in our DFT code, with a search for lower electronic states, 7 runs (96 to 109 atoms): 136 to 273 s each on 16 vCPUs (AMD EPYC, AMD EPYC 9755, Intel Xeon).", "r²SCAN+rVV10 relaxation of a molecule in our DFT code, with the learned potential PET-MAD choosing the steps (13 atoms): 17 s on 8 vCPUs (AMD EPYC).", "r²SCAN+rVV10 single point of a molecule in our DFT code, with a search for lower electronic states (13 atoms): 26 s on 8 vCPUs (AMD EPYC).", "r²SCAN+rVV10 search for saddles and their ends in our DFT code, with the learned potential PET-MAD choosing the steps (109 atoms): 1,886 s on 16 vCPUs (Intel Xeon).", "search for the lowest product with the learned potential PET-MAD and D3(BJ) (109 atoms): 287 s on 16 vCPUs (Intel Xeon).", "rev-vdW-DF2 single point in our DFT code, with a search for lower electronic states, 2 runs (96 to 109 atoms): 82 to 304 s each on 16 vCPUs (AMD EPYC, AMD EPYC 9755).", "RPBE single point in our DFT code, with a search for lower electronic states, 2 runs (96 to 109 atoms): 172 to 209 s each on 16 vCPUs (Intel Xeon, Intel Xeon 6975P-C).", "HSE06-D3(BJ) single point in our DFT code, with a search for lower electronic states (109 atoms): 29 s on one H100.", "rev-vdW-DF2 single point of a molecule in our DFT code, with a search for lower electronic states (13 atoms): 21 s on 8 vCPUs (AMD EPYC).", "RPBE single point of a molecule in our DFT code, with a search for lower electronic states (13 atoms): 12 s on 8 vCPUs (AMD EPYC).", "HSE06-D3(BJ) single point of a molecule in our DFT code, with a search for lower electronic states (13 atoms): 28 s on 8 vCPUs (AMD EPYC).", "ωB97M-V single point of a molecule in our DFT code, with a search for lower electronic states (13 atoms): 71 s on 8 vCPUs (AMD EPYC).", "HSE06-D3(BJ) single point in our DFT code, with a search for lower electronic states (96 atoms): 1,135 s on 16 vCPUs (Intel Xeon).", "ωB97M-V single point in our DFT code, with a search for lower electronic states (96 atoms): 2,922 s on 16 vCPUs (AMD EPYC).", "rev-vdW-DF2 single points on 2 structures in our DFT code, with a search for lower electronic states (109 atoms): 223 s on 16 vCPUs (AMD EPYC).", "RPBE single points on 2 structures in our DFT code, with a search for lower electronic states (109 atoms): 227 s on 16 vCPUs (AMD EPYC).", "HSE06-D3(BJ) single points on 2 structures in our DFT code, with a search for lower electronic states (109 atoms): 1,367 s on 16 vCPUs (AMD EPYC).", "ωB97M-V single points on 2 structures in our DFT code, with a search for lower electronic states (109 atoms): 12,629 s on 16 vCPUs (Intel Xeon).", "r²SCAN+rVV10 force constants by finite differences in our DFT code, 3 runs (96 to 109 atoms): 1,081 to 2,473 s each on 16 vCPUs (AMD EPYC, Intel Xeon).", "r²SCAN+rVV10 force constants by finite differences in our DFT code (13 atoms): 400 s on 8 vCPUs (AMD EPYC)."]}